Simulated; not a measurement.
{"formula": "Ba4AgSb3O12", "space_group": "Im-3m", "property": "Seebeck coefficient against doping and temperature", "of": {"carriers": "holes"}, "method": {"name": "Boltzmann equation at a constant relaxation time, on HSE06's bands with spin–orbit coupling, as our own script fitted them to its levels and r²SCAN's", "program": "The DFT code and BoltzTraP2 26.3.1", "known_error": "In our tests on 16 doped crystals with gaps under 1 eV in r²SCAN, it missed 66 measured coefficients by 20 μV/K in the median, and nine in ten by under 70."}, "notes": ["BoltzTraP2 interpolated the bands from 32 k-points that symmetry leaves distinct, and misses further points near the edges by about 1 meV.", "Each mass is that of one parabolic band with as many holes and the same conductivity or Seebeck coefficient.", "While one sign of carrier conducts, the coefficient depends on how the relaxation time changes with energy, and not on its length. The second set of values has scattering in proportion to the density of states, which in doped crystals missed measurements by more, nearly always falling short, and sometimes had the wrong sign.", "The highest power factor is sought among the dopings of 10¹⁷ to 10²¹ per cm³ that give the coefficient the carriers' own sign, and leave the Fermi level within 0.5 eV of the gap.", "Doping only moves the Fermi level in the static crystal's bands, which is crude at 10²¹ per cm³. Phonon drag and polarons are left out, and whether the crystal can be so doped or so heated isn't calculated.", "The remaining notes are on the crystal's structure and ground state.", "r²SCAN puts Cu's and Ag's filled d levels too high, so such a compound's gap is typically 0.8 to 1.5 eV too narrow, and can close."], "caution": "Some of these results are doubtful; see the notes after them.", "structure": {"cell": {"a": 8.362}, "sites": [["Ag", "2a", 0, 0, 0], ["Ba", "8c", 0.25, 0.25, 0.25], ["Sb", "6b", 0, 0.5, 0.5], ["O", "12d", 0.25, 0, 0.5], ["O", "12e", 0.2739, 0, 0]], "relaxed_in": "r²SCAN", "starting_structure": "a calculated one from the Alexandria database"}, "values": {"net_doping_per_cm3": [1e+18, 1e+19, 1e+20, 1e+21], "seebeck_coefficient_microvolt_per_K": {"300 K": [577, 380, 192, 65], "600 K": [677, 479, 285, 122], "900 K": [721, 536, 340, 157]}, "seebeck_coefficient_with_scattering_by_density_of_states_microvolt_per_K": {"300 K": [521, 324, 142, 16], "600 K": [609, 411, 217, 50], "900 K": [419, 462, 269, 88]}, "conductivity_over_relaxation_time_1e18_per_ohm_m_s": {"300 K": [0.022, 0.22, 2.2, 18], "600 K": [0.019, 0.19, 1.9, 16], "900 K": [0.016, 0.15, 1.5, 13]}, "undoped_seebeck_coefficient_microvolt_per_K": {"900 K": -514}, "undoped_seebeck_coefficient_with_scattering_by_density_of_states_microvolt_per_K": {"900 K": -698}, "undoped_conductivity_over_relaxation_time_1e18_per_ohm_m_s": {"900 K": 0.0039}, "undoped_carriers_of_each_sign_per_cm3": {"900 K": 3.4e+16}, "fermi_level_below_the_valence_band_top_eV": {"300 K": [-0.11, -0.05, 0.02, 0.16], "600 K": [-0.28, -0.16, -0.03, 0.13], "900 K": [-0.48, -0.3, -0.12, 0.09]}, "conductivity_mass_in_electron_masses": {"300 K": [1.3, 1.3, 1.3, 1.6], "600 K": [1.5, 1.5, 1.5, 1.8], "900 K": [1.8, 1.8, 1.9, 2.2]}, "seebeck_mass_in_electron_masses": {"300 K": [1.9, 1.9, 1.9, 2.2], "600 K": [2.1, 2.1, 2.1, 2.3], "900 K": [2.2, 2.2, 2.2, 2.2]}, "highest_power_factor_over_relaxation_time_1e10_W_per_m_K2_s": {"300 K": 8.7, "600 K": 24, "900 K": 32}, "doping_at_that_power_factor_per_cm3": {"300 K": 2e+20, "600 K": 7e+20, "900 K": 8e+20}, "seebeck_coefficient_at_that_power_factor_microvolt_per_K": {"300 K": 136, "600 K": 140, "900 K": 171}, "gap_of_these_bands_eV": 1.23}, "ground_state": {"method": "r²SCAN", "program": "dft", "energy_above_hull_meV_per_atom": 0, "magnetic_order": "none"}, "notes_on_the_results": {"notes": ["The bands are r²SCAN's, corrected by a fit to HSE06's own levels at 34 k-points. Near the edges the fit misses a point that is left out of it by about 1 meV, on average.", "The bands have a gap of 1.23 eV, against a gap of 0.40 eV in r²SCAN with spin–orbit coupling.", "Within 0.3 eV of their top, the valence bands have maxima at Γ (one valley, shared by 2 bands) and at P (2 valleys, 0.27 eV lower). Valleys with a barrier of under 15 meV between them count as one.", "The undoped crystal's own electrons and holes change the coefficient by 10 μV/K or more up to 10¹⁸ per cm³ at 900 K, and the second set's often at heavier doping and lower temperature too. Those values hang on the gap, and on giving electrons and holes the same relaxation time.", "The undoped values hang on the gap, and the coefficient above all on the assumption that electrons and holes have the same relaxation time. At 900 K they hold only for a perfect crystal, since a real one's defects can outnumber so few carriers. At 300 and 600 K the gap is too wide for the sums to give them."]}, "run_times": {"this_property": ["r²SCAN+SOC single point with band energies, 4 runs (20 atoms, 4×4×4 k-mesh): from 16 s (bands at 4 k-points) to 27 s (bands at 42 k-points) on 16 vCPUs (Intel Xeon), summing to 82 s.", "Gaussian-process model of a hybrid's correction to the bands, 3 runs: 1 to 2 s each on 4 vCPUs (Intel Xeon), summing to 4 s.", "HSE06+SOC single point with band energies, 5 runs (20 atoms, 3×3×3 k-mesh, bands at 6 k-points, light settings): 49 s to 2.1 min each on 32 vCPUs, summing to 7.8 min.", "BoltzTraP2, band interpolation and Boltzmann transport (20 atoms, 4 bands, 32 irreducible k-points): 5 s on 4 vCPUs (Intel Xeon).", "BoltzTraP2, band interpolation and search for valleys (20 atoms, 4 bands, 32 irreducible k-points): 2 s on 4 vCPUs (Intel Xeon).", "Together these used 4.5 vCPU-hours."]}}